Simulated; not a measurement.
{"formula": "Au3Ge2", "space_group": "Cmcm", "property": "optical response and colour of a metal", "method": {"name": "r²SCAN", "program": "dft", "known_error": "In our tests on 21 metals, its reflectance near 633 nm missed the measured one by 4 percentage points in the median, but by 19 to 28 in copper, TiN and AuAl₂, and in an earlier test by 38 in VN."}, "notes": ["The spectrum is that of independent particles, without local fields or spin–orbit coupling. The free electrons' damping isn't calculated, but taken as 0.1 eV. The transitions between bands are smeared by 0.1 eV, and their lifetimes, which would smooth peaks and dips, are left out.", "A reflectance is a flat surface's at normal incidence, and the colour is that of its mirror reflection in daylight. They and ε are means over polarisations. The film is free-standing and has that mean ε, and the sunlight is AM1.5G. The sphere is far smaller than the wavelength, and a value for a range is a mean over photon energy.", "r²SCAN puts the filled d bands of Au too high, so any transitions from them begin too low, in a true metal by some tenths of an eV.", "The lowest plasmon is taken as the first energy at which ε₁ rises through zero with an ε₂ under 2, or under 5 if that zero is sharp. The strongest peak of energy loss can lie far higher. Over 8 eV ε₁ often grazes zero, so the plasmon can be many eV wide, and another zero could have counted. Its energy hasn't been tested against measurement."], "caution": "The crystal's structure or ground state is in some doubt; see the notes after the results.", "values": {"unscreened_plasma_energy_of_free_electrons_eV": 5.58, "least_unscreened_plasma_energy_over_polarisations_eV": 4.48, "polarisation_of_plasmon_and_onset": "along c", "lowest_plasmon_eV": 11.72, "interband_onset_eV": null, "reflectance_percent": {"450 nm": 71, "550 nm": 73, "633 nm": 75, "650 nm": 75}, "permittivity_at_633_nm": {"ε1": -20, "ε2": 25}, "interband_ε2": {"0.5 eV": 103, "0.75 eV": 67, "1 eV": 54, "1.25 eV": 52, "1.5 eV": 45, "2 eV": 23, "3 eV": 9.9, "5 eV": 5.3}, "plasmonic_quality_−ε1/ε2_at_633_nm": 0.82, "colour_CIELAB": {"L*": 89, "a*": 0, "b*": 2, "C*": 2}, "sunlight_absorbed_by_an_opaque_piece_percent": 26, "daylight_through_a_10_nm_film_percent": 17, "width_of_hyperbolic_range_eV": 0.0, "absorption_of_a_small_sphere_in_water_um2_per_um3": {"400 to 700 nm": 12, "700 to 1350 nm": 2.5}, "mean_interband_ε2_from_800_to_2500_nm": 61}, "structure": {"cell": {"a": 3.846, "b": 12.801, "c": 7.704}, "sites": [["Au", "4c", 0, 0.4633, 0.25], ["Au", "8f", 0, 0.3368, 0.5653], ["Ge", "4a", 0, 0, 0], ["Ge", "4c", 0, 0.259, 0.25]], "relaxed_in": "r²SCAN", "starting_structure": "a calculated one from the Alexandria database"}, "ground_state": {"method": "r²SCAN", "program": "dft", "energy_above_hull_meV_per_atom": 126, "magnetic_order": "none"}, "notes_on_the_results": {"notes": ["The free electrons' plasma energy is 5.58 eV (6.0 along a, 4.5 along b and 6.1 along c). The plasmon is given for light polarised along c, where the crystal conducts best. With the transitions between bands, the lowest plasmon lies at 11.72 eV, where that polarisation's ε₁ rises through zero and ε₂, with the free electrons' part, is 1.8.", "For light polarised along c, the ε₂ of the transitions between bands is already over 1 at 0.3 eV, the lowest energy that is looked at, so no onset is given. A clear window, in which it stays under 1 just above the plasmon, is looked for only where the plasmon lies under 5 eV.", "At 633 nm, by axis, ε is −27 + 22i along a, −12 + 32i along b and −23 + 21i along c. Depending on the polarisation, it reflects 80% along a, 68% along b and 77% along c, a contrast of 12 points.", "The absorption of a small sphere of it in water has no strong, clear peak between 0.5 and 5 eV, but rises to 98 μm² per μm³ by 5 eV. The sphere's plasmon needs ε₁ near −3.5 and a small ε₂.", "From 0.92 eV to 1.36 eV, ε₁ is negative for one polarisation and positive for another. But to count as hyperbolic it has to be larger in size than ε₂ in both, and no such range is 0.05 eV wide. Within that stretch it comes nearest at 1.19 eV, where ε is −26 + 62i along a, 5.8 + 50i along b and −34 + 52i along c.", "The remaining notes are on the crystal's structure and ground state.", "Another structure of this formula, one from Alexandria in space group P-1, lies 9 meV per atom below the crystal."]}, "run_times": {"this_property": ["r²SCAN single point with independent-particle optics (10 atoms, 400 k-points, 143 bands, k·p interpolation between the k-points): 4.1 min on 4 vCPUs (Intel Xeon)."]}}